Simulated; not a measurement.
{"formula": "Zr2ON2", "space_group": "P1", "property": "point defect", "of": {"defect": "interstitial H"}, "method": {"name": "r²SCAN supercell at one k-point, searched from several starting structures in PBEsol, corrected for its size, and set against HSE06's band edges", "program": "VASP 6.6.1, with our DFT code for the band edges and the permittivity, and pydefect 0.10.1 for the correction", "known_error": "Hydrogen's levels were 0.07 eV from measured ones on average in eight semiconductors; formation energies were 0.5 eV off for Schottky and Frenkel pairs, nearly all in halides, and a like calculation of neutral oxygen vacancies was 0.8 eV off."}, "notes": ["Charges from +1 to −1 were calculated, in a supercell of 80 atoms whose images lie 10.1 Å apart. There, at one mean-value k-point, away from Γ, VASP relaxed twelve defect structures with PBEsol, and then, with r²SCAN, the best at each charge that the defect held. A relaxation stops, often at its first step in the second functional, once it is predicted to gain under 4 meV more in the first or 8 meV in the second, and that gain is counted. One that runs out of steps may have up to 50 meV left. The size correction (after Kumagai and Oba) uses a static permittivity of 26 to 30 by axis.", "Only its likeliest places were calculated, so a lower one may have been missed. Only the nearest neighbours are listed, so longer bonds may be left out. HSE06 often makes so wide a gap too narrow, by a few tenths of an eV or, in the widest, by over 2 eV, so levels may lie further from one edge or both than is given, and one just inside the true gap may be missed. The edges' error also passes into the formation energies of charged states, and of those with a shallow or localised carrier.", "The remaining notes are on the crystal's structure and ground state.", "The gap in r²SCAN is typically 20 to 30% too narrow, by our tests."], "caution": "Some of these results are doubtful; see the notes after them.", "values": {"host_band_gap_eV": 2.65, "stable_charges": [1, -1], "transition_levels": [{"charges": "+1/-1", "above_valence_band_eV": 2.0, "below_conduction_band_eV": 0.65}], "formation_energy_with_fermi_level_at_valence_band_top_eV": {"+1": -0.9, "-1": 3.11}, "formation_energy_with_fermi_level_in_mid_gap_eV": 0.43, "growth_for_these_energies": {"favours_the_defect": "most", "chemical_potentials_from_elements_at_0_K_eV": {"H": -0.71}, "in_equilibrium_with": ["H₂ gas at 1000 K and 1 bar"]}}, "structure": {"cell": {"a": 8.784, "b": 8.788, "c": 8.79, "alpha": 109.63, "beta": 109.41, "gamma": 109.35}, "sites": [["Zr", "1a", 0, 0, 0], ["Zr", "1a", 0.0012, 0.4944, 0.5106], ["Zr", "1a", 0.0302, 0.2719, 0.8198], ["Zr", "1a", 0.21, 0.2385, 0.5383], ["Zr", "1a", 0.2387, 0.0142, 0.7858], ["Zr", "1a", 0.2442, 0.5279, 0.2992], ["Zr", "1a", 0.2882, 0.8159, 0.0389], ["Zr", "1a", 0.4627, 0.7696, 0.749], ["Zr", "1a", 0.4892, 0.0564, 0.5672], ["Zr", "1a", 0.5119, 0.5708, 0.0764], ["Zr", "1a", 0.529, 0.2729, 0.3287], ["Zr", "1a", 0.7157, 0.7443, 0.5426], ["Zr", "1a", 0.7391, 0.5291, 0.7797], ["Zr", "1a", 0.7413, 0.0186, 0.2923], ["Zr", "1a", 0.7876, 0.3154, 0.0439], ["Zr", "1a", 0.9616, 0.7697, 0.2564], ["O", "1a", 0.0242, 0.7512, 0.0315], ["O", "1a", 0.2342, 0.5567, 0.0456], ["O", "1a", 0.2908, 0.3005, 0.824], ["O", "1a", 0.4725, 0.4809, 0.2714], ["O", "1a", 0.5227, 0.0641, 0.8366], ["O", "1a", 0.7342, 0.2477, 0.2363], ["O", "1a", 0.7813, 0.2852, 0.7797], ["O", "1a", 0.9894, 0.0372, 0.2551], ["N", "1a", 0.0071, 0.2542, 0.0601], ["N", "1a", 0.0186, 0.5684, 0.2999], ["N", "1a", 0.2052, 0.7559, 0.7557], ["N", "1a", 0.2159, 0.9833, 0.5178], ["N", "1a", 0.2618, 0.49, 0.5256], ["N", "1a", 0.2816, 0.0721, 0.0606], ["N", "1a", 0.4769, 0.3012, 0.5524], ["N", "1a", 0.4851, 0.7976, 0.5154], ["N", "1a", 0.5129, 0.0191, 0.324], ["N", "1a", 0.5205, 0.7866, 0.0185], ["N", "1a", 0.7003, 0.5104, 0.012], ["N", "1a", 0.72, 0.7672, 0.8053], ["N", "1a", 0.7611, 0.7989, 0.3323], ["N", "1a", 0.7878, 0.5335, 0.556], ["N", "1a", 0.974, 0.2637, 0.5613], ["N", "1a", 0.9777, 0.9957, 0.742]], "relaxed_in": "r²SCAN", "starting_structure": "a calculated one from the Materials Project"}, "ground_state": {"method": "r²SCAN", "program": "our DFT code", "energy_above_hull_meV_per_atom": 0, "magnetic_order": "none"}, "notes_on_the_results": {"notes": ["Aligned by the mean electrostatic potential, HSE06's valence-band top lies 0.48 eV below r²SCAN's, and its conduction-band bottom 0.22 eV above r²SCAN's, whose gap is 1.96 eV with the supercell's settings. Unless it is said below, a deep level stays put while those edges move, so its depth changes by that edge's shift.", "The level (+1/−1) takes more than one electron at once (negative U), and there the charge 0 lies 0.64 eV higher by a hydrogen-like estimate.", "At a charge of +1, it has 1 N at 1.05 Å. At a charge of −1, it has 4 Zr at 2.12 to 2.26 Å, 2 O at 2.36 to 2.45 Å and 4 N at 2.41 to 2.49 Å.", "H₂ is taken as no richer than at 1000 K and 1 bar, and all else is at 0 K. Steam and hydrogen's other gaseous compounds are counted only as solids at 0 K, so in a crystal that hydrogen reduces easily the true formation energy is higher. With the Fermi level less than 0.90 eV above the valence-band top its energy is below zero, so it would form until it had pushed the Fermi level back.", "Another form of this crystal is 2 meV per atom lower, so this one may be unstable to a distortion that this supercell can't hold."]}, "run_times": {"this_property": ["Our DFT code, r²SCAN single point (40 atoms, 3×3×3 k-mesh): 23 s on 16 vCPUs (Intel Xeon).", "Our DFT code, HSE06 single point with band energies (40 atoms, 3×3×3 k-mesh, bands at 2 k-points): 7.7 min on 32 vCPUs (Intel Xeon).", "Our DFT code, r²SCAN single point with band energies (40 atoms, 48 k-points, bands at 4 k-points): 19 s on 16 vCPUs (Intel Xeon).", "Our DFT code, r²SCAN DFPT Γ-point phonons, permittivity and Born charges with their ground state (40 atoms, 3×3×3 k-mesh, further k-points of its own for the field's response): 8.4 min on 16 vCPUs (Intel Xeon).", "pydefect, finite-size charge corrections, 13 runs: 2 to 3 s each on 4 vCPUs, summing to 27 s.", "Its runs, timed or not, include those on the perfect crystal, and any on an element, but not those behind its hull of competing phases."]}}